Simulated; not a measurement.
{"step": "a step that breaks As1–H250, As8–H248 and Al182–F249 and forms As8–F249 and H248–H250, which the search gave in place of As–H + HF → As–F + H₂", "site": "a dangling bond on As, backed by one As, one Ga and one In", "place": "1.4 Å into the In₀.₅Ga₀.₅As from interface 2, the lower As-terminated (001) face of In₀.₅Ga₀.₅As under Al₂O₃", "stack": "Al₂O₃ on As-terminated In₀.₅Ga₀.₅As(001)", "model": "The clean cell has 247 atoms and is 11.8 × 11.7 Å in the plane. It repeats 20 Å of In₀.₅Ga₀.₅As and 12 Å of amorphous Al₂O₃, with no vacuum. The cell is a periodic stack of 20 Å of In₀.₅Ga₀.₅As(001), at its own r²SCAN lattice in the plane, and 12 Å of amorphous Al₂O₃, of about 3.2 g/cm³. The alloy is ordered, with In and Ga in alternate planes that are normal to the interface. The channel's two faces have 13 As–Al and 4 As–H bonds, and 4 As–As between their own atoms. The film has just enough oxygen to close every shell. The learned potentials NEP89 and PET-MAD melted the film and cooled it over about 110 ps, with restraints that kept the faces' chosen bonds, the layers and a small dipole, and kept it from crystallising. It was chosen from several such quenches for a clean gap and a weak field in the channel, in r²SCAN. r²SCAN made and undid 12 defects in it, to let it settle, and relaxed its atoms and its period. A real interface has many local structures, and this is only one model. Its faces' As was allowed to bond to the film's metal but not to O, which sets a large dipole. Seven As atoms there are threefold. In HSE06 the film's bands, and probably its defects' levels with them, lie 1.7 eV lower against the channel than on a cation-terminated (001) face, and the barrier for electrons is 1.1 eV in place of 2.8. Measured barriers are nearer the latter.", "method": "Plane-wave PAW DFT in our DFT code, with waves that fade out about a cutoff of 510 eV and end at 561, the one k-point (¼, ¼, ¼) and 0.01 eV of Gaussian smearing. A model of springs sketched routes for this step, with its possible partners and the sides from which they meet. PET-MAD and another learned potential followed those, and proposed 4 routes. The meta-GGA r²SCAN took a single point at each one's top, and relaxed the ends of each, with all atoms free in a fixed lattice. It ran a climbing-image nudged elastic band of five inner images on 3 of them, and the one with about the lowest top is given, with a preference for the named bonds and for low ends. The screened hybrid HSE06 then relaxed that route's ends and band again. The values in the double range-separated hybrid HISS are single points on HSE06's structures. The values in r²SCAN+rVV10 and the GGA RPBE are single points on r²SCAN's structures. The periodic images of each stage's fitted dipole are removed by this study's own model of layered dielectrics. Every functional's start, top and end were solved with a search for lower electronic states. This is one step at one site of one model, and another mechanism can be lower. The energies have no vibrations, tunnelling or temperature.", "known_errors": "Against 10 measured activation energies of H₂'s reaction with dangling bonds and of the H's loss, with zero-point terms, HSE06 was 0.35 eV off on average (16% of their size). That missed our marks, but beat predicting no change between like cases. The others' mean misses were: HISS 0.36 eV (17%), r²SCAN 0.39 eV (18%). At the Si and Ge of a channel, its barriers counted from H₂ in the gas were on average 0.33 eV too low (21%), and its energies to free an H atom 0.48 eV too high (18%). Some of the measured barriers count from H₂ dissolved in the oxide, which could move that first error by 0.1 eV (6%) either way. Those are all in Si, SiGe, SiC or SiO₂, and no other material's, passivant's or step's energy was checked. In 162 cases drawn at random, a wider search from another seed found a top over 0.1 eV lower in r²SCAN for 11, by up to 1.05 eV (65% of its barrier). In 124 cases, VASP's r²SCAN barrier on the same structures differed by 0.01 eV on average (0.9%). A site alone was relaxed once from the clean stack's structure, with no search for lower forms. ", "notes": ["The path was begun for the named step, so a more direct one between these ends can be much lower.", "In HSE06 and r²SCAN the step between the relaxed ends differs from its name, as As1–H250 also breaks and F249–H250 is parted at both ends.", "In HSE06 the program warned that an end may lie above its minimum, which would make the barrier from it too low.", "In HSE06 the path passes a well of at least 0.47 eV, so it is more than one step, and only one of its tops was climbed.", "In HSE06 the path dips at least 0.47 eV under its end on that side of the top, so the barrier from that dip is higher.", "In r²SCAN the end lies under 0.03 eV below the top, and so is hardly a minimum.", "In r²SCAN the path from the end has to climb at least 0.41 eV out of a well past the top, which is more than its barrier. So no rate is given that way.", "In r²SCAN the path passes a well of at least 0.41 eV, so it is more than one step, and only one of its tops was climbed.", "In RPBE the top's final energy lies 0.01 eV under an end's, which stands for it."], "conventions": "The reaction energy is the end's less the start's. Each is this route's own local minimum, with the reactants or the products side by side, and their lowest form can lie well under it. Atoms keep their numbers in the clean stack, but for added ones and the site's own H, which follow those, and z runs across the layers. Each near atom is given in one periodic image, so a bond may cross the cell's edge. An IAO charge is an atom's charge in our DFT code's intrinsic atomic orbitals.", "bonds_in_HSE06": {"broken": ["As1–H250", "As8–H248", "Al182–F249"], "formed": ["As8–F249", "H248–H250"]}, "barrier_eV": {"HSE06": 2.27, "HISS": 2.59, "r²SCAN": 2.18, "r²SCAN+rVV10": 2.14, "RPBE": 1.79}, "reverse_barrier_eV": {"HSE06": 0.08, "HISS": 0.21, "r²SCAN": 0.01, "r²SCAN+rVV10": 0.01, "RPBE": 0.0}, "reaction_energy_eV": {"HSE06": 2.19, "HISS": 2.39, "r²SCAN": 2.16, "r²SCAN+rVV10": 2.13, "RPBE": 1.79}, "eV over the neutral passivated site alone and HF in the gas": {"start": {"HSE06": -1.45, "HISS": -1.63, "r²SCAN": -1.71, "r²SCAN+rVV10": -1.84, "RPBE": -0.94}, "top": {"HSE06": 0.81, "HISS": 0.96, "r²SCAN": 0.47, "r²SCAN+rVV10": 0.3, "RPBE": 0.85}, "end": {"HSE06": 0.73, "HISS": 0.75, "r²SCAN": 0.45, "r²SCAN+rVV10": 0.29, "RPBE": 0.85}}, "eV over the neutral passivated site alone and H₂ in the gas": {"start": {"HSE06": -1.91, "HISS": -2.14, "r²SCAN": -1.92, "r²SCAN+rVV10": -1.99, "RPBE": -1.26}, "top": {"HSE06": 0.36, "HISS": 0.45, "r²SCAN": 0.25, "r²SCAN+rVV10": 0.15, "RPBE": 0.53}, "end": {"HSE06": 0.28, "HISS": 0.25, "r²SCAN": 0.24, "r²SCAN+rVV10": 0.14, "RPBE": 0.53}}, "reaction_energy_between_the_separated_parts_eV": {"HSE06": 0.46, "HISS": 0.5, "r²SCAN": 0.21, "r²SCAN+rVV10": 0.15, "RPBE": 0.32}, "agreement_of_the_functionals": {"spread_of_the_barrier": "0.80 eV, or 35% of HSE06's barrier", "all_give_the_reaction_energy_one_sign": true}, "paths": {"HSE06": {"distance_along_it_angstrom": [0.0, 2.26, 3.83, 5.8, 7.02, 8.46, 9.68], "uncorrected_energy_eV": [0.0, 2.29, 1.77, 1.7, 1.74, 2.06, 2.17], "lengths_angstrom": {"As1–H250": [1.51, 2.07, 2.94, 3.24, 3.62, 3.6, 3.6], "As8–H248": [1.49, 2.14, 2.83, 3.1, 3.75, 3.57, 3.42], "As8–F249": [3.08, 3.49, 3.64, 3.58, 3.34, 2.58, 1.81], "Al182–F249": [1.71, 1.7, 1.71, 1.72, 1.71, 1.75, 2.77], "H248–H250": [3.07, 0.83, 0.75, 0.75, 0.75, 0.75, 0.75], "F249–H250": [2.28, 2.44, 2.71, 2.72, 2.56, 2.72, 2.65]}}, "r²SCAN": {"distance_along_it_angstrom": [0.0, 1.68, 3.2, 4.66, 5.72, 7.26, 7.96], "uncorrected_energy_eV": [0.0, 0.87, 2.07, 1.65, 1.66, 2.16, 2.14], "lengths_angstrom": {"As1–H250": [1.51, 1.54, 2.57, 3.03, 3.62, 3.58, 3.6], "As8–H248": [1.49, 1.53, 2.56, 3.07, 3.75, 3.35, 3.38], "As8–F249": [3.09, 2.98, 2.83, 3.25, 3.21, 1.91, 1.83], "Al182–F249": [1.72, 1.72, 1.72, 1.71, 1.71, 2.28, 2.7], "H248–H250": [3.05, 1.68, 0.76, 0.75, 0.75, 0.75, 0.75], "F249–H250": [2.33, 2.7, 2.7, 2.8, 2.52, 2.71, 2.64]}}}, "hydrogen's_vibrations_in_r²SCAN": {"moving_atoms_with_all_others_held": ["H248", "H250"], "harmonic_modes_per_cm": {"start": [507, 554, 587, 650, 2185, 2283], "top": [240, 297, 361, 470, 492, 4194], "end": [239, 292, 368, 468, 483, 4200]}, "note": "The top's unstable mode needs atoms that are held here, so it isn't among these, and the top's zero-point term keeps a mode too many.", "zero_point_energy_to_add_eV": {"barrier": {"H": -0.044, "D": -0.031}, "reverse_barrier": {"H": 0.0, "D": 0.0}, "reaction_energy": {"H": -0.044, "D": -0.031}}}, "rates": {"about": "Estimates as (kT/h) exp(−barrier/kT), with any zero-point term above, and with no entropy or tunnelling. They are for atoms that already lie as at that end, so the supply of a reactant isn't in them. A barrier under 0.15 eV has none, nor has a path with no top between its ends, or an end that is held or that lies over a dip. The isotope ratio is from the harmonic partition functions of the modes above. An error of 0.1 eV is a factor of 18 at 125 °C, and of 6 at 400 °C.", "forward at 125 °C": {"log10_per_second": {"HSE06": -15.3, "HISS": -19.3, "r²SCAN": -14.1, "r²SCAN+rVV10": -13.6, "RPBE": -9.2}, "spread_in_decades": 10.1, "rate_over_that_with_D_for_every_moving_H": 1.0}, "forward at 400 °C": {"log10_per_second": {"HSE06": -3.5, "HISS": -5.9, "r²SCAN": -2.8, "r²SCAN+rVV10": -2.5, "RPBE": 0.1}, "spread_in_decades": 6.0, "rate_over_that_with_D_for_every_moving_H": 0.9}}, "electrons_in_HSE06": {"gap of In₀.₅Ga₀.₅As, eV": 0.52, "start": {"iao_charges": {"H248": 0.07, "F249": -0.6, "H250": 0.04, "As8": 0.09}}, "top": {"iao_charges": {"H248": -0.04, "F249": -0.61, "H250": 0.03, "As8": 0.12}, "localised orbitals over the valence edge of In₀.₅Ga₀.₅As": [{"eV": 0.78, "spin": "both", "filling": 0.0, "largest_shares": {"As8": 0.22, "As1": 0.09, "In29": 0.07, "As23": 0.07}}]}, "end": {"iao_charges": {"H248": 0.04, "F249": -0.5, "H250": -0.03, "As8": 0.52}}}, "ends_in_HSE06": {"start": [{"atom": "H248", "bonds_angstrom": {"As8": 1.493}}, {"atom": "F249", "bonds_angstrom": {"Al182": 1.711}}, {"atom": "H250", "bonds_angstrom": {"As1": 1.509}}, {"atom": "As8", "bonds_angstrom": {"H248": 1.493, "As7": 2.451, "Ga14": 2.532, "In11": 2.664}, "bond_angles_degrees": [96.1, 102.6, 106.6, 111.6, 118.5, 118.7]}], "end": [{"atom": "H248", "bonds_angstrom": {"H250": 0.753}}, {"atom": "F249", "bonds_angstrom": {"As8": 1.807}}, {"atom": "H250", "bonds_angstrom": {"H248": 0.753}}, {"atom": "As8", "bonds_angstrom": {"F249": 1.807, "As7": 2.481, "Ga14": 2.624, "In11": 2.689}, "bond_angles_degrees": [93.2, 102.8, 102.9, 116.3, 118.2, 119.7]}]}, "near_atoms_in_HSE06_angstrom": {"start": {"H250": [0.45, 0.54, -0.27], "H248": [-1.85, -1.32, -1.1], "As1": [1.5, 1.6, -0.06], "F249": [-0.19, -0.9, -1.92], "As8": [-2.19, -1.57, 0.33], "In11": [-0.02, -2.63, 1.46], "Ga10": [2.98, 0.19, 1.36], "Al182": [-0.4, -0.05, -3.39], "O159": [1.36, 0.46, -3.37], "Ga14": [-3.22, 0.48, 1.4], "In9": [0.01, 3.37, 1.35], "Al130": [2.4, 1.48, -2.38], "O241": [-2.1, 0.47, -2.96], "As22": [-1.62, 1.84, 2.78], "Al147": [-3.1, 1.85, -2.4], "O131": [2.59, -2.28, -2.98], "As5": [-3.71, 2.59, -0.08], "O193": [-1.71, 2.99, -3.17], "O136": [0.14, -1.47, -4.48], "Al233": [-3.42, -0.66, -3.35], "O167": [-2.75, -2.22, -3.2], "Al124": [1.95, -1.17, -4.32], "O156": [-0.76, -3.93, -2.82], "As7": [-3.6, -3.53, -0.07], "As23": [-4.46, -1.07, 2.9], "Al111": [-2.65, -3.85, -2.56], "Al173": [-0.45, -3.14, -4.4]}, "top, those over 0.1 Å from the start": {"H250": [0.0, 0.0, 0.0], "H248": [-0.55, -0.61, 0.02], "As1": [1.4, 1.52, -0.09], "F249": [-0.4, -1.2, -2.09], "As8": [-2.34, -1.47, 0.8], "In11": [0.01, -2.66, 1.6], "Ga10": [2.94, 0.24, 1.27], "O159": [1.29, 0.4, -3.32], "Ga14": [-3.23, 0.8, 1.32], "In9": [0.11, 3.38, 1.27], "As22": [-1.56, 1.93, 2.77], "As5": [-3.73, 2.78, -0.14], "O136": [0.13, -1.46, -4.59], "As23": [-4.27, -1.13, 2.78]}, "end, those over 0.1 Å from the start": {"H250": [-1.15, 1.23, -0.71], "H248": [-0.4, 1.33, -0.66], "As1": [2.24, 2.19, 0.01], "F249": [-1.06, -1.37, -1.2], "As8": [-1.97, -1.54, 0.35], "In11": [0.11, -2.66, 1.63], "Ga10": [3.03, 0.31, 1.28], "Al182": [-0.54, 0.02, -3.54], "O159": [1.12, 0.36, -3.07], "Ga14": [-3.12, 0.6, 1.35], "In9": [0.24, 3.33, 1.28], "Al130": [2.29, 1.47, -2.28], "As22": [-1.48, 1.9, 2.73], "O131": [2.5, -2.33, -2.93], "O193": [-1.79, 2.94, -3.22], "O136": [0.03, -1.52, -4.32], "Al233": [-3.5, -0.73, -3.36], "O167": [-2.82, -2.28, -3.24], "Al124": [1.86, -1.2, -4.21], "As7": [-3.46, -3.47, -0.08], "As23": [-4.27, -1.07, 2.83]}}, "other_routes_in_r²SCAN": ["Its top lies 0.11 eV over the given one's, and in it As1–H250 also breaks and F249–H250 doesn't change as named.", "Its top lies 0.14 eV over the given one's, and in it O156–H250 also breaks and F249–H250 doesn't change as named."], "run_times": ["r²SCAN relaxation in our DFT code (247 atoms): 162 s on 16 vCPUs (AMD EPYC).", "r²SCAN single point with a search for lower states in our DFT code, 4 runs (247 to 249 atoms): 108 to 403 s each on 32 vCPUs (AMD EPYC, Intel Xeon).", "sketches of the reaction's routes from a model of springs: 5 s on 2 vCPUs (AMD EPYC).", "searches for saddles and their ends with a learned potential, and not DFT (249 atoms): 46 s on one shared H100.", "r²SCAN single point in our DFT code, 4 runs (249 atoms): 69 to 127 s each on 16 vCPUs (AMD EPYC, Intel Xeon).", "r²SCAN relaxation of a reaction's end in our DFT code, 8 runs (249 atoms): 218 to 510 s each on 16 vCPUs (AMD EPYC, Intel Xeon).", "search of the reaction's routes with the learned potential PET-MAD (249 atoms): 656 s on 16 vCPUs (Intel Xeon).", "r²SCAN elastic band in our DFT code, 3 runs (249 atoms): 1,225 to 4,608 s each on 32 vCPUs (AMD EPYC, Intel Xeon).", "r²SCAN relaxation of a reaction's end in our DFT code (247 atoms): 20 s on one H100.", "r²SCAN single point with a search for lower states in our DFT code (247 atoms): 20 s on one H100.", "HSE06 relaxation in our DFT code (247 atoms): 280 s on 32 vCPUs (AMD EPYC).", "HSE06 single point with a search for lower states in our DFT code (247 atoms): 54 s on one H200.", "HSE06 relaxation of a reaction's end in our DFT code, 3 runs (247 to 249 atoms): 21 to 23 s each on one H100.", "HSE06 elastic band in our DFT code (249 atoms): 301 s on one H100.", "HSE06 single point with a search for lower states in our DFT code, 4 runs (247 to 249 atoms): 56 to 72 s each on one H100.", "HISS single point with a search for lower states in our DFT code, 4 runs (247 to 249 atoms): 70 to 100 s each on one H100.", "HISS single point with a search for lower states in our DFT code (247 atoms): 81 s on one H200.", "RPBE single point with a search for lower states in our DFT code, 4 runs (247 to 249 atoms): 78 to 132 s each on 32 vCPUs (AMD EPYC, Intel Xeon).", "RPBE single point with a search for lower states in our DFT code (247 atoms): 14 s on one H100.", "r²SCAN+rVV10 single point with a search for lower states in our DFT code, 4 runs (247 to 249 atoms): 88 to 162 s each on 32 vCPUs (AMD EPYC, Intel Xeon).", "r²SCAN+rVV10 single point with a search for lower states in our DFT code (247 atoms): 18 s on one H100.", "r²SCAN displacements of hydrogen in our DFT code, 3 runs (249 atoms): 532 to 943 s each on 16 vCPUs (AMD EPYC, AMD EPYC 9755)."]}